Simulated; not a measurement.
{"formula": "KLiGaI3", "space_group": "P2_1/m", "property": "orbital make-up of the electronic states", "method": {"name": "r²SCAN+rVV10, with Löwdin's projections of the states", "program": "our DFT code", "known_error": "In our tests on 61 crystals, our DFT code and VASP agreed within 0.05 eV on a centre and 1 point on a share nine times in ten, but another choice of orbitals often changes a share by 10 to 60% of itself, and typically moves a centre by 0.1 eV, or by 0.3 for an early metal's d and 0.7 for a metal's p."}, "notes": ["Our DFT code projects the states on free atoms' orbitals, made orthogonal by Löwdin's method, and our own script averages over energy, so counts and shares are approximate.", "A shell's centre is the mean energy of the middle 80% of its filled states, over all its element's atoms, and its marks are the means around their 10% and 90% points. Its count includes its share of the bonds, so a formally empty shell has one too.", "Energies are from the valence-band top, and states are counted down to −17 eV. A shell may have gaps between its marks, so its centre is a mean and needn't be a level. Weight in a distant band can pull a mark far out, and the centre too.", "The shares of the highest filled and the lowest empty state are means over any states that are degenerate with them. Those within 0.3 eV can differ, since a flatter band nearby can outweigh that state.", "The rest of the states lies in shells that aren't named, such as most elements' outer s, or in no orbital, as between the atoms. Most metals' empty p shells aren't projected on, so their neighbours' counts and shares take in part of that weight.", "These states are calculated without spin–orbit coupling, which would split I 5p.", "The remaining notes are on the crystal's structure and ground state.", "The gap of a halide in r²SCAN+rVV10 is typically 25 to 35% too narrow, by our tests."], "structure": {"cell": {"a": 9.697, "b": 4.625, "c": 10.358, "beta": 103.55}, "sites": [["K", "2e", 0.1839, 0.25, 0.2232], ["Li", "2e", 0.0976, 0.25, 0.6079], ["Ga", "2e", 0.6563, 0.25, 0.1349], ["I", "2e", 0.1005, 0.25, 0.869], ["I", "2e", 0.5661, 0.25, 0.83], ["I", "2e", 0.804, 0.25, 0.4908]], "relaxed_in": "r²SCAN+rVV10", "starting_structure": "a calculated one from the Alexandria database"}, "values": {"filled_shells": {"K 3p": {"electrons_per_atom": 6.0, "centre_eV": -13.6, "lower_mark_eV": -13.6, "upper_mark_eV": -13.5}, "Ga 4s": {"electrons_per_atom": 2.0, "centre_eV": -3.22, "lower_mark_eV": -4.7, "upper_mark_eV": -0.1}, "Ga 4p": {"electrons_per_atom": 1.1, "centre_eV": null, "lower_mark_eV": null, "upper_mark_eV": -1.5}, "I 5p": {"electrons_per_atom": 5.5, "centre_eV": -2.01, "lower_mark_eV": -3.2, "upper_mark_eV": -1.0}}, "shares_within_0.3_eV_of_the_valence_band_top_percent": {"I 5p": 62, "Ga 4s": 34, "Ga 4p": 2, "the rest": 3}, "shares_within_0.3_eV_of_the_conduction_band_bottom_percent": {"Ga 4p": 64, "I 5p": 6, "the rest": 29}, "shares_of_the_highest_filled_state_percent": {"I 5p": 61, "Ga 4s": 35, "Ga 4p": 2, "the rest": 2}, "shares_of_the_lowest_empty_state_percent": {"Ga 4p": 58, "I 5p": 3, "the rest": 39}}, "ground_state": {"method": "r²SCAN+rVV10", "program": "our DFT code", "energy_above_hull_meV_per_atom": 90, "magnetic_order": "none"}, "notes_on_the_results": {"notes": ["Part of Ga 4p lies far down, among the s bands, which pull its lower mark down to −12.0 eV, and can pull its centre too, which comes out at −3.51 eV, so neither is given as a value.", "The highest energy at which K 3p holds most of the states is −13.51 eV, and the next band begins 0.95 eV above that."]}, "run_times": {"this_property": ["Our DFT code, r²SCAN+rVV10 single point with density of states (12 atoms, 54 k-points, 432-point k-mesh for the density of states): 81 s on 16 vCPUs (Intel Xeon)."]}}